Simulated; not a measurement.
{"formula": "Sr2NbN3", "space_group": "C2/c", "property": "point defect", "of": {"defect": "S on N's site", "site": ["N", "8f", 0.1669, 0.338, 0.3749]}, "method": {"name": "HSE06 supercell at one k-point, with the atoms held where r²SCAN left them after a search in PBEsol, and corrected for its size", "program": "VASP 6.6.1, with our DFT code for the band gap and the permittivities, and pydefect 0.10.1 for the correction"}, "notes": ["Only the nearest neighbours are listed, so longer bonds may be left out.", "The remaining notes are on the crystal's structure and ground state.", "The gap in r²SCAN is typically 20 to 30% too narrow, by our tests."], "caution": "Some of these results are doubtful; see the notes after them.", "structure": {"cell": {"a": 6.022, "b": 11.237, "c": 12.567, "beta": 92.53}, "sites": [["Sr", "8f", 0.2301, 0.1157, 0.4227], ["Sr", "8f", 0.2414, 0.2017, 0.8578], ["Nb", "8f", 0.2333, 0.4987, 0.3368], ["N", "4e", 0, 0.5874, 0.25], ["N", "4e", 0, 0.998, 0.25], ["N", "8f", 0.1669, 0.338, 0.3749], ["N", "8f", 0.2097, 0.0929, 0.0406]], "relaxed_in": "r²SCAN", "starting_structure": "a calculated one from the Materials Project"}, "values": {"host_band_gap_eV": 3.36, "stable_charges": [1, 0, -1], "transition_levels": [{"charges": "+1/0", "above_valence_band_eV": 2.39, "below_conduction_band_eV": 0.97}, {"charges": "0/-1", "above_valence_band_eV": 2.82, "below_conduction_band_eV": 0.54}]}, "ground_state": {"method": "r²SCAN", "program": "our DFT code", "energy_above_hull_meV_per_atom": 0, "magnetic_order": "none"}, "notes_on_the_results": {"notes": ["Charges from +1 to −1 were calculated, in a supercell of 72 atoms whose images lie 10.6 Å apart. There, at one mean-value k-point, away from Γ, VASP relaxed twelve defect structures with PBEsol, and then, with r²SCAN, the best at each charge that the defect held. A relaxation stops, often at its first step in the second functional, once it is predicted to gain under 4 meV more in the first or 8 meV in the second, and that gain is counted. One that runs out of steps may have up to 50 meV left. The size correction (after Kumagai and Oba) uses a static permittivity of 13.2 to 16.3 by axis. Of three sites it is on the one that is lowest at a charge of +1, by 1.12 and 1.70 eV in PBEsol. Its other charges were started only there, and on another site its levels may differ. Of the four sites that N has, only three were calculated.", "VASP then ran HSE06 on three of the defect's structures and on the perfect cell, with the atoms held. Those are the states that were stable in r²SCAN or might become so, and the hybrid hasn't tested any other charge. The valence-band top is the perfect cell's highest level, moved by r²SCAN's step from its k-point to the true top, and the gap of 3.4 eV is HSE06's by our DFT code.", "As the Fermi level rises through the gap, the defect's charge goes from +1 to 0, then −1. (+1/0) lies 2.39 eV above the valence-band top and 0.97 eV below the conduction-band bottom. (0/−1) lies 2.82 eV above the valence-band top and 0.54 eV below the conduction-band bottom.", "Counting from the valence-band top, the study from r²SCAN's energies, in the same gap, has (+1/0) at 2.38 eV; (0/−1) at 2.82 eV.", "At a charge of +1, it has 1 Nb at 2.34 Å and 4 Sr at 2.74 to 3.07 Å, where N had 1 Nb at 1.91 Å and 4 Sr at 2.59 to 3.03 Å. At a charge of 0, with one unpaired electron and 60% of the atoms' spin on one Nb, it has 1 Nb at 2.40 Å and 5 Sr at 2.67 to 3.15 Å, where N had 1 Nb at 1.91 Å and 4 Sr at 2.59 to 3.03 Å, and lies 0.4 Å off the site. At a charge of −1, it has 1 Nb at 2.43 Å and 5 Sr at 2.66 to 3.08 Å, where N had 1 Nb at 1.91 Å and 4 Sr at 2.59 to 3.03 Å, and lies 0.5 Å off the site.", "HSE06 often makes so wide a gap too narrow, by a few tenths of an eV or, in the widest, by over 2 eV, so levels may lie further from one edge or both than is given, and one just inside the true gap may be missed.", "The remaining notes are on the crystal's structure and ground state.", "Learned potentials relaxed some other structures of this formula and put them higher, and DFT didn't calculate them, so one may still be lower."], "on_the_method": {"known_error": "Twenty donors' levels were 0.13 eV from measured ones on average, but the eight deeper than 0.1 eV were 0.3 off and the worst 1.2."}}, "run_times": {"this_property": ["Our DFT code, r²SCAN single point (24 atoms, 24 k-points): 12 s on 4 vCPUs (AMD EPYC).", "Our DFT code, HSE06 single point with band energies (24 atoms, 24 k-points, bands at 6 k-points): 3.8 min on 16 vCPUs (AMD EPYC).", "Our DFT code, r²SCAN single point with band energies (24 atoms, 50 k-points, bands at 4 k-points): 10 s on 16 vCPUs (AMD EPYC).", "Our DFT code, r²SCAN DFPT Γ-point phonons, permittivity and Born charges with their ground state (24 atoms, 40 k-points, further k-points of its own for the field's response): 2.0 min on 16 vCPUs (AMD EPYC).", "pydefect, finite-size charge corrections, 13 runs: 2 to 3 s each on 4 vCPUs (AMD EPYC), summing to 28 s.", "Its runs, timed or not, include those on the perfect crystal, and the semilocal search for the defect's structures."]}}